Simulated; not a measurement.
{"material": "WSi₂ on AlGaSb₂(110)", "family": "semiconductors under one contact", "design": {"semiconductor": "AlGaSb2", "face": "(110)", "contact": "WSi2"}, "name": "WSi₂ on AlGaSb₂(110)", "semiconductor": "AlGaSb2", "semiconductor_face": "(110)", "contact": "WSi2", "contact_structure": "MoSi₂ type", "contact_space_group": "I4/mmm", "spin": "none, so any magnetic order is left out", "terminating_element": null, "segregated_element": null, "method": "Periodic cells of alternating semiconductor and contact, each with two interfaces and its own orientation of the contact, which takes the strain. The learned potential PET-MAD chose each cell's endings and arrangement. Our DFT code then relaxed all but the semiconductor's middle in r²SCAN (PAW, 480 eV). A barrier joins r²SCAN's Fermi level to the bulk's HSE06 band edges through the electrostatic potential in that middle, with spin–orbit coupling in the valence edge. It and the interface energy are means of the cell's two interfaces. The interface energy is against the bulk semiconductor and the strained contact, whose strain energy is the learned potential's, at the chemical potentials given, which are in the middle of any range that is left free, and against the pure element for any added atoms. That with no reservoir has each cell at the potentials that favour it least, of those that the two crystals allow with the difference between the two mixed elements held as given. A relaxation has settled once its forces are under 0.12 eV/Å and the next step promises under 0.03 eV, or once they are under 0.35 eV/Å and two steps have gained under 0.03 eV.", "check_against_measurements": {"summary": "The calculated electron barriers were compared with 84 published values, for cleanly laid metals and a few silicides on 16 semiconductors, and their difference between two semiconductors under one contact was 0.42 eV off (root mean square), or 0.38 eV without two partly finished cases. Diamond, SiC, GaN and ZnO were then set aside, as their barriers had been 0.6 to 1.2 eV off in separate checks of changing the contact, and on the other eleven it was 0.30 eV off, against 0.58 eV for predicting none, with barriers that were 0.16 eV too low on average, and nearly 0.4 eV on ZnS, ZnTe and CdTe. The difference between two contacts on one III–V crystal was worse than predicting none, and so was that between two nitrides or other such compounds on Si or Ge. On Ge, counting a later comparison, six of the seven contacts that were calculated under 0.35 eV measure 0.49 to 0.60. The ordered alloys, InAs, GaSb, AlSb, AlP, BP, BAs, BeTe, CdSe, the polar faces of CdS, compound contacts on any of these but Si and Ge, hole barriers, interface energies and the effect of changing the face are unchecked.", "properties": {"electron barrier": {"bar": "missed, with an error in a change of 0.42 eV, against a bar of 0.40 and 1.50 for predicting no change, once two partly finished cases are counted", "least_change_taken_as_resolved": "0.45 eV"}}, "failed": {"a barrier's change between two contacts on one III–V crystal": "an error in a change of 0.22 eV, against a bar of 0.40 and 0.17 for predicting no change", "a barrier's change between two nitrides or other such compounds on Si or Ge": "an error in a change of 0.36 eV, against a bar of 0.40 and 0.26 for predicting no change"}}, "notes": ["every interface is clean and at 0 K; the search lets the outer 3 to 4 Å of each crystal mix, which for a reactive metal can take up most or all of the contact, as that may be only 11 Å thick", "the search is short and can miss the lowest arrangement, and the barriers have no image lowering or band bending", "the k-mesh is shifted to leave out the zone's centre, so states at a band's very edge aren't sampled; a negative barrier means that the Fermi level lies in the band, and its size is rough", "VASP supplied the band edges' small steps from the k-mesh to the true extrema, and the spin–orbit shift", "the two mixed elements' chemical potentials differ as the energies of formation of AlSb and GaSb do, or as nearly as the contact allows", "AlGaSb₂ is an ordered crystal, which stands for the alloy with equal parts", "a parent compound's calculated gap is 0.2 to 0.4 eV too narrow, so this crystal's is probably narrower than the real alloy's"], "caution": "Some of these results are doubtful; see the notes after them.", "electron_barrier_eV": 0.32, "hole_barrier_eV": 0.53, "hse06_band_gap_eV": 0.85, "interface_energy_J_per_m2": 1.82, "interface_energy_with_no_reservoir_J_per_m2": 1.89, "values_are": "means over the cells", "cells_without_a_result": 0, "barrier_standard_error_eV": 0.08, "barrier_standard_error_is": "from these cells' scatter", "chemical_potentials_against_the_elements_eV": {"Al": -0.3, "Ga": -0.23, "Sb": -0.23, "W": -0.47, "Si": -0.23}, "cells": [{"contact_face": "(001)", "contact_strains_percent": [1.8, -4.2], "area_angstrom2": 80.4, "formula": "Al22Ga18Sb40Si56W32", "electron_barrier_eV": 0.48, "hole_barrier_eV": 0.37, "interface_energy_J_per_m2": 2.01, "rough_electron_barriers_at_the_semiconductors_upper_and_lower_faces_from_the_field_in_its_middle_eV": [0.33, 0.62], "k_mesh": [4, 2, 1], "largest_force_eV_per_angstrom": 0.097, "relaxation_settled": true, "thickest_mixed_layer_angstrom": 0.0, "contact_atoms": 88, "contact_atoms_over_3.6_angstrom_from_the_semiconductors": 64, "structure_from_the_learned_potential": {"lattice_angstrom": [[0.0, 6.152, 0.0], [-13.075, 0.0, 0.0], [-4.983, -1.742, 43.557]], "species": ["Si", "Si", "Si", "Si", "Si", "Si", "Si", "Si", "W", "W", "W", "W", "W", "W", "W", "W", "Si", "Si", "Si", "Si", "Si", "Si", "Si", "Si", "Al", "Al", "Al", "Sb", "Sb", "Sb", "Sb", "Sb", "Ga", "Sb", "Ga", "Ga", "Sb", "Al", "Al", "Sb", "Al", "Sb", "Sb", "Sb", "Ga", "Ga", "Sb", "Ga", "Sb", "Al", "Sb", "Al", "Sb", "Al", "Ga", "Sb", "Ga", "Sb", "Ga", "Sb", "Sb", "Al", "Sb", "Al", "Sb", "Al", "Ga", "Sb", "Ga", "Sb", "Ga", "Sb", "Sb", "Al", "Sb", "Al", "Sb", "Al", "Ga", "Sb", "Ga", "Sb", "Ga", "Sb", "Sb", "Sb", "Al", "Al", "Sb", "Al", "Ga", "Ga", "Ga", "Sb", "Sb", "Sb", "Sb", "Sb", "Sb", "Sb", "Al", "Al", "Al", "Al", "W", "W", "W", "W", "W", "W", "W", "W", "Si", "Si", "Si", "Si", "Si", "Si", "Si", "Si", "Si", "Si", "Si", "Si", "Si", "Si", "Si", "Si", "W", "W", "W", "W", "W", "W", "W", "W", "Si", "Si", "Si", "Si", "Si", "Si", "Si", "Si", "Si", "Si", "Si", "Si", "Si", "Si", "Si", "Si", "W", "W", "W", "W", "W", "W", "W", "W", "Si", "Si", "Si", "Si", "Si", "Si", "Si", "Si"], "cartesian_positions_angstrom": [[-4.321, 5.217, -19.117], [-10.858, 5.23, -19.118], [-7.588, 5.227, -19.114], [-1.053, 5.228, -19.112], [-10.859, 2.145, -19.112], [-7.584, 2.138, -19.097], [-1.056, 2.137, -19.095], [-4.321, 2.137, -19.092], [-9.22, 3.682, -17.884], [-12.5, 3.682, -17.878], [-5.963, 3.683, -17.859], [-2.683, 3.684, -17.858], [-9.226, 0.622, -17.849], [-12.49, 0.622, -17.844], [-2.688, 0.594, -17.836], [-5.958, 0.594, -17.836], [-10.852, 5.21, -16.58], [-4.319, 2.146, -16.533], [-4.32, 5.224, -16.521], [-7.645, 5.229, -16.511], [-0.997, 5.234, -16.508], [-10.848, 2.135, -16.478], [-1.08, 2.126, -16.457], [-7.555, 2.128, -16.454], [-10.88, 3.263, -14.295], [-2.06, 2.886, -14.255], [-6.641, 2.895, -14.23], [-8.586, 4.69, -14.053], [-4.344, 4.358, -14.05], [-0.107, 4.671, -14.043], [-10.884, 1.658, -12.076], [-2.211, 1.498, -11.986], [-4.344, 6.06, -11.973], [-6.48, 1.497, -11.974], [-13.053, 0.108, -11.938], [-8.717, 0.111, -11.934], [-13.056, 4.634, -9.818], [-2.168, 3.084, -9.83], [-10.89, 3.084, -9.828], [-8.72, 4.631, -9.818], [-6.531, 3.087, -9.822], [-4.349, 4.603, -9.761], [-10.89, 1.542, -7.64], [-2.162, 1.546, -7.638], [-8.716, 6.151, -7.627], [-13.067, 6.151, -7.626], [-6.542, 1.544, -7.636], [-4.352, 0.024, -7.612], [-8.716, 4.62, -5.448], [-10.896, 3.076, -5.448], [-4.358, 4.62, -5.448], [-6.537, 3.076, -5.448], [0.0, 4.62, -5.448], [-2.179, 3.076, -5.448], [-8.716, 0.0, -3.269], [-10.896, 1.532, -3.269], [-4.358, 0.0, -3.269], [-6.537, 1.532, -3.269], [0.0, 0.0, -3.269], [-2.179, 1.532, -3.269], [-8.716, 4.62, -1.09], [-10.896, 3.076, -1.09], [-4.358, 4.62, -1.09], [-6.537, 3.076, -1.09], [0.0, 4.62, -1.09], [-2.179, 3.076, -1.09], [-8.716, 0.0, 1.09], [-10.896, 1.532, 1.09], [-4.358, 0.0, 1.09], [-6.537, 1.532, 1.09], [0.0, 0.0, 1.09], [-2.179, 1.532, 1.09], [-8.716, 4.62, 3.269], [-10.896, 3.076, 3.269], [-4.358, 4.62, 3.269], [-6.537, 3.076, 3.269], [0.0, 4.62, 3.269], [-2.179, 3.076, 3.269], [-8.716, 0.0, 5.448], [-10.896, 1.532, 5.448], [-4.358, 0.0, 5.448], [-6.537, 1.532, 5.448], [0.0, 0.0, 5.448], [-2.179, 1.532, 5.448], [-0.004, 4.543, 7.585], [-8.718, 4.548, 7.585], [-2.205, 3.09, 7.605], [-6.522, 3.088, 7.608], [-4.364, 4.65, 7.648], [-10.898, 3.021, 7.663], [-0.126, 0.018, 9.637], [-8.604, 0.022, 9.643], [-4.368, 0.149, 9.738], [-10.903, 1.437, 9.809], [-2.171, 1.703, 9.882], [-6.556, 1.717, 9.896], [-1.04, 5.026, 12.161], [-7.759, 5.026, 12.165], [-4.395, 5.005, 12.183], [-10.941, 4.969, 12.176], [-10.936, 1.948, 12.478], [-1.171, 1.955, 12.498], [-7.622, 1.954, 12.505], [-4.407, 1.928, 12.611], [-12.583, 3.496, 14.027], [-9.295, 3.496, 14.028], [-2.768, 3.522, 14.035], [-9.304, 0.382, 14.033], [-12.573, 0.382, 14.033], [-2.762, 0.363, 14.034], [-6.042, 0.36, 14.037], [-6.037, 3.524, 14.04], [-10.938, 1.942, 15.218], [-1.132, 1.94, 15.222], [-7.668, 1.94, 15.224], [-4.401, 1.943, 15.235], [-10.938, 5.013, 15.238], [-1.124, 5.016, 15.249], [-7.679, 5.017, 15.252], [-4.4, 5.021, 15.267], [-12.57, 0.403, 16.57], [-9.308, 0.404, 16.571], [-12.569, 3.477, 16.571], [-2.762, 3.477, 16.572], [-9.307, 3.477, 16.572], [-6.04, 3.477, 16.574], [-2.762, 0.406, 16.574], [-6.04, 0.406, 16.576], [-7.674, 5.018, 17.908], [-4.403, 5.019, 17.907], [-1.132, 5.019, 17.906], [-10.94, 5.017, 17.906], [-7.673, 1.942, 17.904], [-4.403, 1.943, 17.903], [-1.133, 1.943, 17.902], [-10.94, 1.942, 17.903], [-6.036, 0.404, 19.184], [-2.766, 0.404, 19.182], [-12.572, 0.403, 19.182], [-9.305, 0.403, 19.183], [-6.036, 3.479, 19.182], [-2.766, 3.48, 19.181], [-12.572, 3.479, 19.181], [-9.305, 3.478, 19.182], [-7.672, 5.017, 20.526], [-4.402, 5.018, 20.523], [-1.131, 5.018, 20.522], [-10.938, 5.017, 20.524], [-7.672, 1.941, 20.525], [-4.403, 1.942, 20.523], [-1.131, 1.942, 20.522], [-10.938, 1.941, 20.524], [-9.307, 3.48, 21.826], [-6.039, 3.482, 21.823], [-2.77, 3.483, 21.82], [-12.573, 3.482, 21.822], [-9.307, 0.402, 21.827], [-6.041, 0.404, 21.822], [-2.77, 0.405, 21.817], [-12.572, 0.404, 21.82], [-7.67, 5.018, 23.137], [-4.404, 5.023, 23.131], [-1.13, 5.023, 23.129], [-10.939, 5.018, 23.136], [-7.669, 1.937, 23.136], [-4.405, 1.941, 23.127], [-1.129, 1.941, 23.125], [-10.94, 1.937, 23.135]]}, "structure_relaxed_in_r2scan": {"lattice_angstrom": [[0.0, 6.152, 0.0], [-13.075, 0.0, 0.0], [-5.0, -1.78, 43.558]], "species": ["Si", "Si", "Si", "Si", "Si", "Si", "Si", "Si", "W", "W", "W", "W", "W", "W", "W", "W", "Si", "Si", "Si", "Si", "Si", "Si", "Si", "Si", "Al", "Al", "Al", "Sb", "Sb", "Sb", "Sb", "Sb", "Ga", "Sb", "Ga", "Ga", "Sb", "Al", "Al", "Sb", "Al", "Sb", "Sb", "Sb", "Ga", "Ga", "Sb", "Ga", "Sb", "Al", "Sb", "Al", "Sb", "Al", "Ga", "Sb", "Ga", "Sb", "Ga", "Sb", "Sb", "Al", "Sb", "Al", "Sb", "Al", "Ga", "Sb", "Ga", "Sb", "Ga", "Sb", "Sb", "Al", "Sb", "Al", "Sb", "Al", "Ga", "Sb", "Ga", "Sb", "Ga", "Sb", "Sb", "Sb", "Al", "Al", "Sb", "Al", "Ga", "Ga", "Ga", "Sb", "Sb", "Sb", "Sb", "Sb", "Sb", "Sb", "Al", "Al", "Al", "Al", "W", "W", "W", "W", "W", "W", "W", "W", "Si", "Si", "Si", "Si", "Si", "Si", "Si", "Si", "Si", "Si", "Si", "Si", "Si", "Si", "Si", "Si", "W", "W", "W", "W", "W", "W", "W", "W", "Si", "Si", "Si", "Si", "Si", "Si", "Si", "Si", "Si", "Si", "Si", "Si", "Si", "Si", "Si", "Si", "W", "W", "W", "W", "W", "W", "W", "W", "Si", "Si", "Si", "Si", "Si", "Si", "Si", "Si"], "cartesian_positions_angstrom": [[-4.31, 5.212, -19.126], [-10.843, 5.243, -19.088], [-7.576, 5.213, -19.118], [-1.032, 5.21, -19.114], [-10.845, 2.154, -19.12], [-7.56, 2.158, -19.105], [-1.046, 2.159, -19.095], [-4.309, 2.132, -19.07], [-9.204, 3.678, -17.877], [-12.47, 3.686, -17.851], [-5.938, 3.693, -17.834], [-2.675, 3.695, -17.836], [-9.19, 0.655, -17.849], [-12.5, 0.652, -17.842], [-2.651, 0.566, -17.848], [-5.967, 0.571, -17.841], [-10.823, 5.306, -16.524], [-4.282, 2.035, -16.483], [-4.313, 5.252, -16.532], [-7.704, 5.232, -16.519], [-0.93, 5.238, -16.514], [-10.839, 2.102, -16.478], [-1.147, 2.126, -16.465], [-7.482, 2.134, -16.464], [-10.908, 3.21, -14.285], [-2.157, 2.823, -14.281], [-6.645, 2.862, -14.222], [-8.614, 4.673, -14.041], [-4.382, 4.431, -14.042], [-0.156, 4.622, -14.028], [-10.906, 1.626, -12.053], [-2.227, 1.499, -11.977], [-4.363, 6.092, -11.956], [-6.506, 1.497, -11.955], [-13.076, 0.09, -11.932], [-8.737, 0.096, -11.911], [-13.071, 4.631, -9.809], [-2.184, 3.087, -9.822], [-10.903, 3.076, -9.819], [-8.731, 4.626, -9.801], [-6.539, 3.09, -9.808], [-4.361, 4.614, -9.763], [-10.898, 1.534, -7.632], [-2.172, 1.54, -7.634], [-8.72, 6.152, -7.623], [-13.076, 6.151, -7.625], [-6.546, 1.536, -7.629], [-4.357, 0.019, -7.614], [-8.716, 4.62, -5.448], [-10.896, 3.076, -5.448], [-4.358, 4.62, -5.448], [-6.537, 3.076, -5.448], [0.0, 4.62, -5.448], [-2.179, 3.076, -5.448], [-8.716, 0.0, -3.269], [-10.896, 1.532, -3.269], [-4.358, 0.0, -3.269], [-6.537, 1.532, -3.269], [0.0, 0.0, -3.269], [-2.179, 1.532, -3.269], [-8.716, 4.62, -1.09], [-10.896, 3.076, -1.09], [-4.358, 4.62, -1.09], [-6.537, 3.076, -1.09], [0.0, 4.62, -1.09], [-2.179, 3.076, -1.09], [-8.716, 0.0, 1.09], [-10.896, 1.532, 1.09], [-4.358, 0.0, 1.09], [-6.537, 1.532, 1.09], [0.0, 0.0, 1.09], [-2.179, 1.532, 1.09], [-8.716, 4.62, 3.269], [-10.896, 3.076, 3.269], [-4.358, 4.62, 3.269], [-6.537, 3.076, 3.269], [0.0, 4.62, 3.269], [-2.179, 3.076, 3.269], [-8.716, 0.0, 5.448], [-10.896, 1.532, 5.448], [-4.358, 0.0, 5.448], [-6.537, 1.532, 5.448], [0.0, 0.0, 5.448], [-2.179, 1.532, 5.448], [0.017, 4.601, 7.592], [-8.712, 4.603, 7.595], [-2.171, 3.117, 7.611], [-6.526, 3.111, 7.617], [-4.35, 4.673, 7.653], [-10.887, 3.084, 7.613], [0.012, 0.048, 9.681], [-8.682, 0.06, 9.678], [-4.329, 0.178, 9.758], [-10.879, 1.584, 9.795], [-2.08, 1.689, 9.851], [-6.582, 1.701, 9.88], [-1.025, 5.025, 12.104], [-7.783, 5.026, 12.123], [-4.39, 5.002, 12.18], [-10.946, 4.938, 12.133], [-10.951, 1.959, 12.466], [-1.233, 1.966, 12.476], [-7.533, 1.955, 12.489], [-4.434, 1.917, 12.654], [-12.617, 3.464, 14.0], [-9.255, 3.45, 14.004], [-2.813, 3.462, 14.091], [-9.276, 0.386, 13.997], [-12.606, 0.382, 13.996], [-2.785, 0.315, 14.024], [-6.028, 0.298, 14.038], [-6.009, 3.477, 14.102], [-10.947, 1.923, 15.199], [-1.159, 1.91, 15.235], [-7.637, 1.904, 15.247], [-4.412, 1.894, 15.296], [-10.941, 4.993, 15.213], [-1.141, 4.98, 15.263], [-7.674, 4.979, 15.278], [-4.401, 4.98, 15.322], [-12.577, 0.375, 16.568], [-9.306, 0.376, 16.573], [-12.576, 3.443, 16.572], [-2.768, 3.432, 16.61], [-9.308, 3.44, 16.577], [-6.039, 3.434, 16.616], [-2.767, 0.366, 16.605], [-6.042, 0.362, 16.611], [-7.677, 4.98, 17.908], [-4.403, 4.982, 17.924], [-1.133, 4.982, 17.902], [-10.94, 4.983, 17.886], [-7.679, 1.901, 17.912], [-4.403, 1.896, 17.932], [-1.129, 1.903, 17.906], [-10.942, 1.907, 17.884], [-6.044, 0.365, 19.199], [-2.764, 0.367, 19.194], [-12.571, 0.37, 19.175], [-9.309, 0.368, 19.18], [-6.041, 3.441, 19.196], [-2.763, 3.443, 19.195], [-12.574, 3.443, 19.176], [-9.311, 3.442, 19.178], [-7.679, 4.981, 20.533], [-4.404, 4.982, 20.539], [-1.129, 4.984, 20.529], [-10.939, 4.982, 20.522], [-7.678, 1.905, 20.531], [-4.404, 1.907, 20.537], [-1.132, 1.907, 20.526], [-10.937, 1.906, 20.521], [-9.31, 3.442, 21.834], [-6.04, 3.444, 21.836], [-2.766, 3.45, 21.827], [-12.571, 3.445, 21.824], [-9.31, 0.364, 21.823], [-6.043, 0.368, 21.832], [-2.768, 0.37, 21.838], [-12.567, 0.368, 21.821], [-7.674, 4.982, 23.128], [-4.407, 4.988, 23.126], [-1.129, 4.988, 23.119], [-10.941, 4.982, 23.125], [-7.676, 1.9, 23.13], [-4.402, 1.91, 23.127], [-1.134, 1.91, 23.119], [-10.937, 1.9, 23.126]]}}, {"contact_face": "(101)", "contact_strains_percent": [2.5, -3.5], "area_angstrom2": 107.2, "formula": "Al28Ga24Sb52Si80W40", "electron_barrier_eV": 0.13, "hole_barrier_eV": 0.72, "interface_energy_J_per_m2": 1.66, "rough_electron_barriers_at_the_semiconductors_upper_and_lower_faces_from_the_field_in_its_middle_eV": [0.03, 0.22], "k_mesh": [4, 2, 1], "largest_force_eV_per_angstrom": 0.115, "relaxation_settled": true, "thickest_mixed_layer_angstrom": 0.0, "contact_atoms": 120, "contact_atoms_over_3.6_angstrom_from_the_semiconductors": 86, "structure_from_the_learned_potential": {"lattice_angstrom": [[8.716, 0.0, 0.0], [0.0, 12.304, 0.0], [-2.726, 4.513, 43.273]], "species": ["Si", "Si", "Si", "Si", "Si", "Si", "Si", "Si", "Si", "Si", "Si", "Si", "Si", "Si", "Si", "Si", "W", "W", "W", "W", "W", "W", "W", "W", "Si", "Si", "Si", "Si", "Si", "Si", "Si", "Si", "Al", "Al", "Al", "Al", "Sb", "Sb", "Sb", "Sb", "Sb", "Sb", "Sb", "Sb", "Ga", "Ga", "Ga", "Ga", "Al", "Al", "Sb", "Sb", "Al", "Al", "Sb", "Sb", "Sb", "Sb", "Sb", "Sb", "Ga", "Ga", "Ga", "Ga", "Sb", "Al", "Sb", "Al", "Sb", "Al", "Sb", "Al", "Ga", "Sb", "Ga", "Sb", "Ga", "Sb", "Ga", "Sb", "Sb", "Al", "Sb", "Al", "Sb", "Al", "Sb", "Al", "Ga", "Sb", "Ga", "Sb", "Ga", "Sb", "Ga", "Sb", "Sb", "Al", "Sb", "Al", "Sb", "Al", "Sb", "Al", "Ga", "Sb", "Ga", "Sb", "Ga", "Sb", "Ga", "Sb", "Sb", "Sb", "Al", "Al", "Sb", "Sb", "Al", "Al", "Ga", "Ga", "Sb", "Sb", "Ga", "Ga", "Sb", "Sb", "Sb", "Sb", "Sb", "Sb", "Al", "Al", "Al", "Al", "Si", "Si", "Si", "Si", "Si", "Si", "Si", "Si", "W", "W", "W", "W", "W", "W", "W", "W", "Si", "Si", "Si", "Si", "Si", "Si", "Si", "Si", "Si", "Si", "Si", "Si", "Si", "Si", "Si", "Si", "W", "W", "W", "W", "W", "W", "W", "W", "Si", "Si", "Si", "Si", "Si", "Si", "Si", "Si", "Si", "Si", "Si", "Si", "Si", "Si", "Si", "Si", "W", "W", "W", "W", "W", "W", "W", "W", "Si", "Si", "Si", "Si", "Si", "Si", "Si", "Si", "Si", "Si", "Si", "Si", "Si", "Si", "Si", "Si", "W", "W", "W", "W", "W", "W", "W", "W"], "cartesian_positions_angstrom": [[6.811, 12.169, -18.735], [2.453, 12.168, -18.735], [3.541, 9.094, -18.728], [7.899, 9.094, -18.728], [0.272, 6.012, -18.702], [4.631, 6.012, -18.702], [1.352, 2.96, -18.694], [5.71, 2.96, -18.693], [4.63, 0.703, -17.752], [0.272, 0.703, -17.752], [2.433, 6.917, -17.75], [6.792, 6.917, -17.75], [1.367, 9.984, -17.735], [5.725, 9.984, -17.735], [7.882, 3.851, -17.717], [3.524, 3.851, -17.717], [7.905, 10.851, -16.825], [3.547, 10.851, -16.825], [0.265, 7.778, -16.802], [4.624, 7.778, -16.802], [6.804, 1.639, -16.797], [2.445, 1.638, -16.797], [1.35, 4.707, -16.756], [5.708, 4.707, -16.754], [0.295, 2.456, -15.954], [4.653, 2.455, -15.954], [2.512, 8.719, -15.898], [6.87, 8.719, -15.898], [3.551, 5.692, -15.862], [7.91, 5.692, -15.862], [1.497, 11.806, -15.842], [5.855, 11.806, -15.842], [6.852, 2.814, -14.415], [2.494, 2.803, -14.41], [4.939, 8.332, -14.221], [0.581, 8.332, -14.221], [8.653, 10.884, -14.055], [4.295, 10.884, -14.055], [0.313, 4.41, -13.881], [4.665, 4.41, -13.88], [6.646, 7.724, -12.129], [2.288, 7.725, -12.128], [6.522, 1.607, -12.003], [2.163, 1.604, -12.0], [8.677, 0.115, -11.897], [4.321, 0.115, -11.897], [0.134, 6.164, -11.833], [4.492, 6.164, -11.832], [2.186, 9.232, -9.893], [6.544, 9.229, -9.892], [0.007, 10.762, -9.821], [4.369, 10.762, -9.821], [6.532, 3.088, -9.796], [2.173, 3.088, -9.796], [8.712, 4.61, -9.7], [4.354, 4.61, -9.699], [2.18, 7.729, -7.667], [6.539, 7.729, -7.666], [6.55, 1.53, -7.636], [2.191, 1.53, -7.635], [4.37, 12.295, -7.624], [0.012, 12.295, -7.624], [0.001, 6.202, -7.576], [4.359, 6.203, -7.576], [8.716, 10.772, -5.448], [6.537, 9.228, -5.448], [8.716, 4.62, -5.448], [6.537, 3.076, -5.448], [4.358, 10.772, -5.448], [2.179, 9.228, -5.448], [4.358, 4.62, -5.448], [2.179, 3.076, -5.448], [8.716, 0.0, -3.269], [6.537, 7.684, -3.269], [8.716, 6.152, -3.269], [6.537, 1.532, -3.269], [4.358, 0.0, -3.269], [2.179, 7.684, -3.269], [4.358, 6.152, -3.269], [2.179, 1.532, -3.269], [8.716, 10.772, -1.09], [6.537, 9.228, -1.09], [8.716, 4.62, -1.09], [6.537, 3.076, -1.09], [4.358, 10.772, -1.09], [2.179, 9.228, -1.09], [4.358, 4.62, -1.09], [2.179, 3.076, -1.09], [8.716, 0.0, 1.09], [6.537, 7.684, 1.09], [8.716, 6.152, 1.09], [6.537, 1.532, 1.09], [4.358, 0.0, 1.09], [2.179, 7.684, 1.09], [4.358, 6.152, 1.09], [2.179, 1.532, 1.09], [8.716, 10.772, 3.269], [6.537, 9.228, 3.269], [8.716, 4.62, 3.269], [6.537, 3.076, 3.269], [4.358, 10.772, 3.269], [2.179, 9.228, 3.269], [4.358, 4.62, 3.269], [2.179, 3.076, 3.269], [8.716, 0.0, 5.448], [6.537, 7.684, 5.448], [8.716, 6.152, 5.448], [6.537, 1.532, 5.448], [4.358, 0.0, 5.448], [2.179, 7.684, 5.448], [4.358, 6.152, 5.448], [2.179, 1.532, 5.448], [4.367, 10.614, 7.522], [0.009, 10.614, 7.522], [2.158, 3.185, 7.561], [6.516, 3.185, 7.561], [8.701, 4.701, 7.673], [4.342, 4.701, 7.673], [2.192, 9.1, 7.707], [6.55, 9.1, 7.708], [4.357, 0.057, 9.435], [-0.001, 0.057, 9.435], [2.178, 1.511, 9.628], [6.536, 1.511, 9.628], [4.327, 6.188, 9.933], [8.686, 6.188, 9.932], [2.168, 7.744, 10.051], [6.526, 7.744, 10.051], [8.375, 11.17, 11.8], [4.016, 11.17, 11.8], [4.432, 4.31, 11.885], [0.075, 4.31, 11.885], [1.783, 2.255, 12.135], [6.141, 2.255, 12.135], [2.872, 8.847, 12.506], [7.23, 8.847, 12.506], [4.028, 0.792, 13.66], [8.387, 0.792, 13.661], [0.822, 9.922, 13.708], [5.18, 9.922, 13.708], [1.801, 6.926, 13.803], [6.159, 6.926, 13.803], [7.232, 3.9, 13.851], [2.874, 3.9, 13.852], [7.357, 10.89, 14.664], [2.998, 10.89, 14.664], [1.901, 1.686, 14.665], [6.26, 1.686, 14.666], [4.038, 7.866, 14.718], [8.396, 7.866, 14.718], [0.779, 4.812, 14.711], [5.137, 4.812, 14.711], [5.178, 11.801, 15.556], [0.82, 11.801, 15.556], [8.435, 2.573, 15.62], [4.077, 2.573, 15.62], [7.323, 5.698, 15.651], [2.965, 5.698, 15.651], [6.235, 8.712, 15.69], [1.877, 8.712, 15.69], [7.346, 0.354, 16.575], [2.987, 0.354, 16.575], [4.064, 9.626, 16.6], [8.422, 9.626, 16.6], [1.885, 3.453, 16.6], [6.243, 3.453, 16.6], [0.79, 6.532, 16.645], [5.148, 6.532, 16.645], [0.806, 1.259, 17.612], [5.164, 1.259, 17.612], [4.068, 4.342, 17.628], [8.426, 4.342, 17.628], [2.975, 7.425, 17.657], [7.334, 7.425, 17.656], [1.89, 10.496, 17.628], [6.249, 10.496, 17.628], [2.989, 2.151, 18.588], [7.347, 2.151, 18.588], [6.254, 5.233, 18.613], [1.896, 5.233, 18.613], [5.159, 8.322, 18.62], [0.8, 8.322, 18.62], [4.076, 11.389, 18.593], [8.434, 11.389, 18.593], [5.161, 3.018, 19.576], [0.803, 3.018, 19.576], [8.427, 6.101, 19.598], [4.069, 6.101, 19.598], [7.336, 9.187, 19.595], [2.978, 9.187, 19.595], [6.251, 12.253, 19.576], [1.892, 12.253, 19.576], [8.434, 0.839, 20.572], [4.075, 0.839, 20.572], [2.984, 3.915, 20.579], [7.343, 3.915, 20.579], [1.891, 6.997, 20.592], [6.25, 6.997, 20.592], [0.803, 10.074, 20.587], [5.161, 10.074, 20.587], [1.9, 1.729, 21.566], [6.259, 1.729, 21.566], [5.167, 4.809, 21.579], [0.809, 4.809, 21.579], [4.077, 7.888, 21.585], [8.435, 7.888, 21.585], [2.988, 10.962, 21.577], [7.346, 10.962, 21.577], [4.075, 2.592, 22.55], [8.433, 2.592, 22.55], [7.339, 5.68, 22.563], [2.981, 5.68, 22.563], [6.252, 8.754, 22.567], [1.894, 8.754, 22.567], [5.164, 11.825, 22.559], [0.806, 11.825, 22.559], [7.347, 0.414, 23.524], [2.988, 0.414, 23.524], [1.902, 3.488, 23.525], [6.26, 3.488, 23.525], [0.804, 6.573, 23.541], [5.163, 6.573, 23.54], [8.435, 9.645, 23.541], [4.077, 9.645, 23.541]]}, "structure_relaxed_in_r2scan": {"lattice_angstrom": [[8.716, 0.0, 0.0], [0.0, 12.304, 0.0], [-2.745, 4.516, 43.304]], "species": ["Si", "Si", "Si", "Si", "Si", "Si", "Si", "Si", "Si", "Si", "Si", "Si", "Si", "Si", "Si", "Si", "W", "W", "W", "W", "W", "W", "W", "W", "Si", "Si", "Si", "Si", "Si", "Si", "Si", "Si", "Al", "Al", "Al", "Al", "Sb", "Sb", "Sb", "Sb", "Sb", "Sb", "Sb", "Sb", "Ga", "Ga", "Ga", "Ga", "Al", "Al", "Sb", "Sb", "Al", "Al", "Sb", "Sb", "Sb", "Sb", "Sb", "Sb", "Ga", "Ga", "Ga", "Ga", "Sb", "Al", "Sb", "Al", "Sb", "Al", "Sb", "Al", "Ga", "Sb", "Ga", "Sb", "Ga", "Sb", "Ga", "Sb", "Sb", "Al", "Sb", "Al", "Sb", "Al", "Sb", "Al", "Ga", "Sb", "Ga", "Sb", "Ga", "Sb", "Ga", "Sb", "Sb", "Al", "Sb", "Al", "Sb", "Al", "Sb", "Al", "Ga", "Sb", "Ga", "Sb", "Ga", "Sb", "Ga", "Sb", "Sb", "Sb", "Al", "Al", "Sb", "Sb", "Al", "Al", "Ga", "Ga", "Sb", "Sb", "Ga", "Ga", "Sb", "Sb", "Sb", "Sb", "Sb", "Sb", "Al", "Al", "Al", "Al", "Si", "Si", "Si", "Si", "Si", "Si", "Si", "Si", "W", "W", "W", "W", "W", "W", "W", "W", "Si", "Si", "Si", "Si", "Si", "Si", "Si", "Si", "Si", "Si", "Si", "Si", "Si", "Si", "Si", "Si", "W", "W", "W", "W", "W", "W", "W", "W", "Si", "Si", "Si", "Si", "Si", "Si", "Si", "Si", "Si", "Si", "Si", "Si", "Si", "Si", "Si", "Si", "W", "W", "W", "W", "W", "W", "W", "W", "Si", "Si", "Si", "Si", "Si", "Si", "Si", "Si", "Si", "Si", "Si", "Si", "Si", "Si", "Si", "Si", "W", "W", "W", "W", "W", "W", "W", "W"], "cartesian_positions_angstrom": [[6.823, 12.148, -18.743], [2.465, 12.148, -18.743], [3.551, 9.09, -18.737], [7.909, 9.09, -18.737], [0.286, 5.995, -18.727], [4.644, 5.995, -18.727], [1.365, 2.945, -18.712], [5.724, 2.945, -18.712], [4.645, 0.671, -17.75], [0.287, 0.671, -17.75], [2.451, 6.926, -17.779], [6.809, 6.926, -17.779], [1.379, 9.975, -17.74], [5.737, 9.975, -17.74], [7.891, 3.838, -17.752], [3.533, 3.838, -17.752], [7.928, 10.848, -16.841], [3.57, 10.848, -16.841], [0.299, 7.766, -16.849], [4.658, 7.766, -16.849], [6.832, 1.635, -16.807], [2.474, 1.634, -16.807], [1.371, 4.705, -16.773], [5.729, 4.705, -16.773], [0.314, 2.47, -15.996], [4.672, 2.469, -15.996], [2.556, 8.714, -15.907], [6.915, 8.714, -15.907], [3.582, 5.686, -15.923], [7.941, 5.686, -15.923], [1.522, 11.794, -15.839], [5.88, 11.794, -15.839], [6.872, 2.842, -14.429], [2.514, 2.837, -14.428], [5.002, 8.469, -14.272], [0.643, 8.469, -14.272], [8.689, 10.971, -14.048], [4.331, 10.971, -14.048], [0.318, 4.438, -13.893], [4.674, 4.438, -13.893], [6.504, 7.68, -12.107], [2.146, 7.681, -12.107], [6.558, 1.631, -12.005], [2.2, 1.629, -12.004], [8.721, 0.152, -11.877], [4.364, 0.152, -11.877], [0.01, 6.15, -11.764], [4.368, 6.15, -11.764], [2.156, 9.229, -9.896], [6.515, 9.228, -9.896], [-0.015, 10.774, -9.828], [4.345, 10.774, -9.828], [6.492, 3.067, -9.777], [2.134, 3.067, -9.777], [8.663, 4.573, -9.664], [4.304, 4.573, -9.664], [2.178, 7.721, -7.661], [6.536, 7.72, -7.661], [6.522, 1.503, -7.618], [2.164, 1.503, -7.618], [4.346, 12.281, -7.629], [-0.012, 12.281, -7.629], [-0.003, 6.197, -7.582], [4.355, 6.197, -7.582], [8.716, 10.772, -5.448], [6.537, 9.228, -5.448], [8.716, 4.62, -5.448], [6.537, 3.076, -5.448], [4.358, 10.772, -5.448], [2.179, 9.228, -5.448], [4.358, 4.62, -5.448], [2.179, 3.076, -5.448], [8.716, 0.0, -3.269], [6.537, 7.684, -3.269], [8.716, 6.152, -3.269], [6.537, 1.532, -3.269], [4.358, 0.0, -3.269], [2.179, 7.684, -3.269], [4.358, 6.152, -3.269], [2.179, 1.532, -3.269], [8.716, 10.772, -1.09], [6.537, 9.228, -1.09], [8.716, 4.62, -1.09], [6.537, 3.076, -1.09], [4.358, 10.772, -1.09], [2.179, 9.228, -1.09], [4.358, 4.62, -1.09], [2.179, 3.076, -1.09], [8.716, 0.0, 1.09], [6.537, 7.684, 1.09], [8.716, 6.152, 1.09], [6.537, 1.532, 1.09], [4.358, 0.0, 1.09], [2.179, 7.684, 1.09], [4.358, 6.152, 1.09], [2.179, 1.532, 1.09], [8.716, 10.772, 3.269], [6.537, 9.228, 3.269], [8.716, 4.62, 3.269], [6.537, 3.076, 3.269], [4.358, 10.772, 3.269], [2.179, 9.228, 3.269], [4.358, 4.62, 3.269], [2.179, 3.076, 3.269], [8.716, 0.0, 5.448], [6.537, 7.684, 5.448], [8.716, 6.152, 5.448], [6.537, 1.532, 5.448], [4.358, 0.0, 5.448], [2.179, 7.684, 5.448], [4.358, 6.152, 5.448], [2.179, 1.532, 5.448], [4.37, 10.621, 7.511], [0.012, 10.621, 7.511], [2.168, 3.187, 7.572], [6.526, 3.187, 7.572], [8.71, 4.718, 7.676], [4.352, 4.718, 7.676], [2.193, 9.106, 7.708], [6.551, 9.106, 7.708], [4.392, 0.059, 9.421], [0.034, 0.059, 9.421], [2.21, 1.506, 9.63], [6.568, 1.506, 9.63], [4.332, 6.202, 9.94], [8.691, 6.202, 9.94], [2.181, 7.763, 10.056], [6.54, 7.763, 10.056], [8.414, 11.18, 11.8], [4.055, 11.18, 11.8], [4.392, 4.286, 11.832], [0.034, 4.286, 11.832], [1.879, 2.336, 12.12], [6.237, 2.336, 12.12], [2.808, 8.921, 12.507], [7.167, 8.921, 12.507], [4.016, 0.78, 13.687], [8.374, 0.781, 13.687], [0.801, 9.887, 13.728], [5.159, 9.887, 13.728], [1.81, 6.936, 13.85], [6.169, 6.936, 13.85], [7.235, 3.924, 13.871], [2.877, 3.924, 13.871], [7.338, 10.876, 14.65], [2.98, 10.876, 14.65], [1.891, 1.695, 14.644], [6.249, 1.695, 14.644], [4.025, 7.85, 14.731], [8.383, 7.85, 14.731], [0.765, 4.806, 14.691], [5.123, 4.806, 14.691], [5.168, 11.801, 15.567], [0.81, 11.801, 15.567], [8.433, 2.578, 15.616], [4.074, 2.578, 15.616], [7.33, 5.69, 15.671], [2.972, 5.69, 15.671], [6.232, 8.71, 15.711], [1.874, 8.71, 15.711], [7.342, 0.359, 16.57], [2.984, 0.359, 16.57], [4.058, 9.628, 16.6], [8.416, 9.628, 16.6], [1.888, 3.449, 16.59], [6.246, 3.449, 16.59], [0.794, 6.531, 16.649], [5.152, 6.531, 16.649], [0.808, 1.262, 17.592], [5.166, 1.262, 17.592], [4.076, 4.345, 17.617], [8.434, 4.345, 17.617], [2.979, 7.425, 17.655], [7.337, 7.425, 17.655], [1.885, 10.498, 17.619], [6.243, 10.498, 17.619], [2.99, 2.151, 18.592], [7.349, 2.151, 18.592], [6.263, 5.228, 18.62], [1.905, 5.228, 18.62], [5.162, 8.32, 18.632], [0.803, 8.32, 18.632], [4.074, 11.395, 18.603], [8.432, 11.395, 18.603], [5.159, 3.017, 19.576], [0.801, 3.017, 19.576], [8.429, 6.095, 19.602], [4.07, 6.095, 19.602], [7.334, 9.186, 19.594], [2.976, 9.186, 19.594], [6.245, 12.255, 19.577], [1.887, 12.255, 19.577], [8.428, 0.837, 20.571], [4.07, 0.837, 20.571], [2.983, 3.91, 20.58], [7.341, 3.91, 20.58], [1.892, 6.988, 20.595], [6.25, 6.988, 20.595], [0.8, 10.069, 20.587], [5.158, 10.069, 20.587], [1.892, 1.725, 21.581], [6.251, 1.725, 21.581], [5.164, 4.799, 21.595], [0.805, 4.799, 21.595], [4.073, 7.878, 21.602], [8.431, 7.878, 21.602], [2.982, 10.959, 21.591], [7.34, 10.959, 21.591], [4.062, 2.587, 22.56], [8.42, 2.587, 22.56], [7.33, 5.668, 22.576], [2.972, 5.668, 22.576], [6.242, 8.745, 22.568], [1.884, 8.745, 22.568], [5.153, 11.819, 22.565], [0.795, 11.819, 22.565], [7.34, 0.401, 23.53], [2.982, 0.401, 23.53], [1.892, 3.479, 23.539], [6.25, 3.479, 23.539], [0.799, 6.557, 23.561], [5.157, 6.557, 23.561], [8.429, 9.63, 23.552], [4.071, 9.63, 23.552]]}}, {"contact_face": "(112)", "contact_strains_percent": [2.1, -3.9], "area_angstrom2": 80.4, "formula": "Al21Ga18Sb39Si46W24", "electron_barrier_eV": 0.44, "hole_barrier_eV": 0.41, "interface_energy_J_per_m2": 1.71, "k_mesh": [4, 2, 1], "largest_force_eV_per_angstrom": 0.045, "relaxation_settled": true, "thickest_mixed_layer_angstrom": 0.0, "contact_atoms": 70, "contact_atoms_over_3.6_angstrom_from_the_semiconductors": 39, "structure_from_the_learned_potential": {"lattice_angstrom": [[0.0, 6.152, 0.0], [-13.075, 0.0, 0.0], [-0.071, 1.917, 39.913]], "species": ["Si", "Si", "Si", "Si", "W", "W", "W", "W", "Si", "Si", "Si", "Si", "Si", "Si", "Si", "Si", "W", "W", "W", "W", "Si", "Si", "Si", "Al", "Al", "Sb", "Sb", "Al", "Sb", "Sb", "Sb", "Ga", "Ga", "Ga", "Sb", "Al", "Sb", "Sb", "Al", "Sb", "Al", "Sb", "Ga", "Sb", "Ga", "Sb", "Ga", "Sb", "Al", "Sb", "Al", "Sb", "Al", "Ga", "Sb", "Ga", "Sb", "Ga", "Sb", "Sb", "Al", "Sb", "Al", "Sb", "Al", "Ga", "Sb", "Ga", "Sb", "Ga", "Sb", "Sb", "Al", "Sb", "Al", "Sb", "Al", "Ga", "Sb", "Ga", "Sb", "Ga", "Sb", "Sb", "Sb", "Al", "Al", "Sb", "Al", "Ga", "Ga", "Sb", "Ga", "Sb", "Sb", "Sb", "Sb", "Sb", "Al", "Al", "Al", "Si", "Si", "Si", "W", "W", "W", "W", "Si", "Si", "Si", "Si", "Si", "Si", "Si", "Si", "W", "W", "W", "W", "Si", "Si", "Si", "Si", "Si", "Si", "Si", "Si", "W", "W", "W", "W", "Si", "Si", "Si", "Si", "Si", "Si", "Si", "Si", "W", "W", "W", "W", "Si", "Si", "Si", "Si"], "cartesian_positions_angstrom": [[-12.004, 0.641, -18.744], [-8.722, 3.72, -18.718], [-2.206, 3.722, -18.693], [-5.45, 0.649, -18.665], [-4.638, 4.486, -18.113], [-1.384, 1.404, -18.098], [-11.17, 4.465, -18.097], [-7.899, 1.394, -18.071], [-0.563, 5.23, -17.436], [-10.36, 2.149, -17.43], [-7.037, 5.223, -17.357], [-3.799, 2.206, -17.31], [-6.259, 2.924, -16.838], [-9.56, 6.005, -16.767], [-12.777, 2.935, -16.742], [-3.038, 5.994, -16.704], [-11.992, 0.6, -16.238], [-8.707, 3.682, -16.158], [-2.103, 3.718, -16.129], [-5.463, 0.64, -16.05], [-7.96, 1.381, -15.524], [-1.17, 1.432, -15.511], [-11.015, 4.547, -15.467], [-10.487, 2.086, -14.724], [-3.488, 1.894, -14.626], [-0.351, 5.021, -14.386], [-4.234, 4.764, -14.325], [-6.136, 2.721, -14.256], [-7.571, 5.276, -14.218], [-10.876, 1.525, -12.119], [-2.299, 1.606, -12.066], [-0.09, 0.085, -11.975], [-8.611, 0.135, -11.875], [-4.299, 6.059, -11.864], [-6.415, 1.615, -11.833], [-10.895, 3.075, -9.908], [-0.014, 4.61, -9.861], [-8.709, 4.608, -9.824], [-2.199, 3.068, -9.835], [-4.339, 4.607, -9.679], [-6.511, 3.124, -9.69], [-10.904, 1.568, -7.678], [-13.057, 6.132, -7.648], [-2.139, 1.55, -7.641], [-8.749, 6.149, -7.63], [-6.554, 1.516, -7.592], [-4.331, 0.056, -7.572], [-8.716, 4.62, -5.448], [-10.896, 3.076, -5.448], [-4.358, 4.62, -5.448], [-6.537, 3.076, -5.448], [0.0, 4.62, -5.448], [-2.179, 3.076, -5.448], [-8.716, 0.0, -3.269], [-10.896, 1.532, -3.269], [-4.358, 0.0, -3.269], [-6.537, 1.532, -3.269], [0.0, 0.0, -3.269], [-2.179, 1.532, -3.269], [-8.716, 4.62, -1.09], [-10.896, 3.076, -1.09], [-4.358, 4.62, -1.09], [-6.537, 3.076, -1.09], [0.0, 4.62, -1.09], [-2.179, 3.076, -1.09], [-8.716, 0.0, 1.09], [-10.896, 1.532, 1.09], [-4.358, 0.0, 1.09], [-6.537, 1.532, 1.09], [0.0, 0.0, 1.09], [-2.179, 1.532, 1.09], [-8.716, 4.62, 3.269], [-10.896, 3.076, 3.269], [-4.358, 4.62, 3.269], [-6.537, 3.076, 3.269], [0.0, 4.62, 3.269], [-2.179, 3.076, 3.269], [-8.716, 0.0, 5.448], [-10.896, 1.532, 5.448], [-4.358, 0.0, 5.448], [-6.537, 1.532, 5.448], [0.0, 0.0, 5.448], [-2.179, 1.532, 5.448], [-4.347, 4.542, 7.525], [-8.725, 4.568, 7.532], [-6.538, 3.062, 7.622], [-10.904, 3.042, 7.682], [-0.001, 4.62, 7.689], [-2.167, 3.029, 7.689], [-8.692, 0.079, 9.56], [-4.395, 6.122, 9.594], [-6.53, 1.59, 9.838], [-0.028, 0.072, 9.843], [-2.282, 1.537, 9.935], [-10.837, 1.572, 9.951], [-7.873, 4.363, 11.421], [-5.048, 4.78, 11.82], [-12.918, 5.05, 12.309], [-9.929, 2.06, 12.528], [-3.11, 2.07, 12.536], [-5.958, 2.177, 12.548], [-12.315, 2.525, 13.368], [-9.004, 5.809, 13.374], [-2.368, 5.679, 13.396], [-8.108, 3.378, 13.99], [-4.688, 0.309, 14.017], [-1.485, 3.428, 14.102], [-11.346, 0.313, 14.097], [-7.135, 1.102, 14.524], [-10.492, 4.135, 14.54], [-0.708, 1.088, 14.632], [-3.907, 4.163, 14.669], [-6.393, 4.903, 15.133], [-3.147, 1.877, 15.264], [-9.651, 1.864, 15.274], [-12.92, 4.951, 15.341], [-8.831, 5.686, 15.943], [-5.57, 2.618, 15.977], [-12.106, 2.623, 15.986], [-2.295, 5.706, 15.998], [-4.752, 0.293, 16.578], [-7.987, 3.374, 16.568], [-1.479, 3.373, 16.618], [-11.27, 0.3, 16.612], [-10.457, 4.134, 17.23], [-7.201, 1.053, 17.222], [-3.941, 4.138, 17.273], [-0.662, 1.066, 17.265], [-6.376, 4.905, 17.912], [-3.105, 1.823, 17.93], [-12.911, 4.902, 17.936], [-9.638, 1.819, 17.91], [-12.07, 2.588, 18.566], [-8.798, 5.661, 18.554], [-5.544, 2.577, 18.55], [-2.277, 5.664, 18.584], [-7.999, 3.344, 19.21], [-4.733, 0.279, 19.244], [-1.474, 3.347, 19.23], [-11.269, 0.268, 19.221], [-3.91, 4.108, 19.891], [-0.633, 1.036, 19.876], [-10.43, 4.109, 19.866], [-7.18, 1.037, 19.884], [-9.604, 1.791, 20.526], [-6.335, 4.865, 20.51], [-3.078, 1.799, 20.558], [-12.889, 4.871, 20.542]]}, "structure_relaxed_in_r2scan": {"lattice_angstrom": [[0.0, 6.152, 0.0], [-13.075, 0.0, 0.0], [-0.055, 1.878, 39.91]], "species": ["Si", "Si", "Si", "Si", "W", "W", "W", "W", "Si", "Si", "Si", "Si", "Si", "Si", "Si", "Si", "W", "W", "W", "W", "Si", "Si", "Si", "Al", "Al", "Sb", "Sb", "Al", "Sb", "Sb", "Sb", "Ga", "Ga", "Ga", "Sb", "Al", "Sb", "Sb", "Al", "Sb", "Al", "Sb", "Ga", "Sb", "Ga", "Sb", "Ga", "Sb", "Al", "Sb", "Al", "Sb", "Al", "Ga", "Sb", "Ga", "Sb", "Ga", "Sb", "Sb", "Al", "Sb", "Al", "Sb", "Al", "Ga", "Sb", "Ga", "Sb", "Ga", "Sb", "Sb", "Al", "Sb", "Al", "Sb", "Al", "Ga", "Sb", "Ga", "Sb", "Ga", "Sb", "Sb", "Sb", "Al", "Al", "Sb", "Al", "Ga", "Ga", "Sb", "Ga", "Sb", "Sb", "Sb", "Sb", "Sb", "Al", "Al", "Al", "Si", "Si", "Si", "W", "W", "W", "W", "Si", "Si", "Si", "Si", "Si", "Si", "Si", "Si", "W", "W", "W", "W", "Si", "Si", "Si", "Si", "Si", "Si", "Si", "Si", "W", "W", "W", "W", "Si", "Si", "Si", "Si", "Si", "Si", "Si", "Si", "W", "W", "W", "W", "Si", "Si", "Si", "Si"], "cartesian_positions_angstrom": [[-12.005, 0.67, -18.733], [-8.72, 3.748, -18.706], [-2.213, 3.758, -18.692], [-5.446, 0.68, -18.658], [-4.635, 4.515, -18.096], [-1.385, 1.436, -18.103], [-11.164, 4.48, -18.078], [-7.888, 1.412, -18.038], [-0.563, 5.259, -17.43], [-10.361, 2.172, -17.411], [-7.03, 5.242, -17.344], [-3.806, 2.242, -17.292], [-6.26, 2.947, -16.814], [-9.561, 6.02, -16.681], [-12.783, 2.955, -16.69], [-2.992, 6.034, -16.663], [-11.986, 0.616, -16.257], [-8.721, 3.684, -16.17], [-2.108, 3.728, -16.145], [-5.477, 0.662, -16.059], [-7.965, 1.409, -15.506], [-1.203, 1.43, -15.545], [-11.06, 4.533, -15.482], [-10.505, 2.124, -14.717], [-3.455, 1.856, -14.661], [-0.358, 5.029, -14.405], [-4.311, 4.737, -14.324], [-6.066, 2.616, -14.22], [-7.639, 5.28, -14.261], [-10.86, 1.522, -12.113], [-2.314, 1.575, -12.089], [-0.066, 0.084, -11.993], [-8.594, 0.117, -11.87], [-4.314, 6.005, -11.885], [-6.413, 1.584, -11.794], [-10.894, 3.063, -9.899], [-0.012, 4.608, -9.872], [-8.704, 4.595, -9.815], [-2.199, 3.051, -9.849], [-4.336, 4.6, -9.674], [-6.504, 3.114, -9.662], [-10.907, 1.55, -7.671], [-13.061, 6.12, -7.653], [-2.137, 1.538, -7.641], [-8.748, 6.146, -7.633], [-6.55, 1.495, -7.576], [-4.324, 0.044, -7.576], [-8.716, 4.62, -5.448], [-10.896, 3.076, -5.448], [-4.358, 4.62, -5.448], [-6.537, 3.076, -5.448], [0.0, 4.62, -5.448], [-2.179, 3.076, -5.448], [-8.716, 0.0, -3.269], [-10.896, 1.532, -3.269], [-4.358, 0.0, -3.269], [-6.537, 1.532, -3.269], [0.0, 0.0, -3.269], [-2.179, 1.532, -3.269], [-8.716, 4.62, -1.09], [-10.896, 3.076, -1.09], [-4.358, 4.62, -1.09], [-6.537, 3.076, -1.09], [0.0, 4.62, -1.09], [-2.179, 3.076, -1.09], [-8.716, 0.0, 1.09], [-10.896, 1.532, 1.09], [-4.358, 0.0, 1.09], [-6.537, 1.532, 1.09], [0.0, 0.0, 1.09], [-2.179, 1.532, 1.09], [-8.716, 4.62, 3.269], [-10.896, 3.076, 3.269], [-4.358, 4.62, 3.269], [-6.537, 3.076, 3.269], [0.0, 4.62, 3.269], [-2.179, 3.076, 3.269], [-8.716, 0.0, 5.448], [-10.896, 1.532, 5.448], [-4.358, 0.0, 5.448], [-6.537, 1.532, 5.448], [0.0, 0.0, 5.448], [-2.179, 1.532, 5.448], [-4.342, 4.552, 7.528], [-8.708, 4.574, 7.535], [-6.528, 3.061, 7.622], [-10.888, 3.049, 7.681], [0.007, 4.619, 7.674], [-2.163, 3.03, 7.696], [-8.649, 0.099, 9.546], [-4.372, 6.172, 9.558], [-6.492, 1.618, 9.854], [-0.011, 0.067, 9.819], [-2.258, 1.548, 9.958], [-10.816, 1.564, 9.943], [-7.854, 4.483, 11.502], [-5.032, 4.87, 11.797], [-12.963, 5.113, 12.339], [-9.963, 2.079, 12.53], [-3.121, 2.067, 12.568], [-5.951, 2.293, 12.602], [-12.289, 2.594, 13.417], [-9.02, 5.88, 13.387], [-2.38, 5.701, 13.41], [-8.148, 3.396, 14.019], [-4.7, 0.346, 14.03], [-1.51, 3.452, 14.125], [-11.366, 0.349, 14.126], [-7.175, 1.13, 14.511], [-10.524, 4.163, 14.481], [-0.739, 1.105, 14.536], [-3.93, 4.191, 14.66], [-6.404, 4.889, 15.091], [-3.166, 1.886, 15.256], [-9.674, 1.875, 15.269], [-12.944, 4.965, 15.336], [-8.851, 5.698, 15.923], [-5.575, 2.62, 15.987], [-12.125, 2.638, 15.976], [-2.318, 5.719, 15.984], [-4.77, 0.294, 16.574], [-7.997, 3.377, 16.57], [-1.501, 3.377, 16.618], [-11.283, 0.308, 16.614], [-10.465, 4.133, 17.212], [-7.202, 1.05, 17.2], [-3.946, 4.147, 17.269], [-0.67, 1.064, 17.249], [-6.378, 4.903, 17.912], [-3.102, 1.828, 17.944], [-12.91, 4.905, 17.939], [-9.643, 1.825, 17.925], [-12.076, 2.589, 18.562], [-8.792, 5.665, 18.553], [-5.543, 2.573, 18.543], [-2.278, 5.667, 18.587], [-7.993, 3.337, 19.217], [-4.73, 0.283, 19.263], [-1.471, 3.339, 19.233], [-11.262, 0.26, 19.223], [-3.905, 4.102, 19.884], [-0.619, 1.022, 19.86], [-10.421, 4.096, 19.853], [-7.172, 1.026, 19.879], [-9.592, 1.782, 20.546], [-6.332, 4.858, 20.514], [-3.07, 1.802, 20.58], [-12.876, 4.868, 20.552]]}}, {"contact_face": "(101)", "contact_strains_percent": [3.3, -4.2], "area_angstrom2": 53.6, "formula": "Al12Ga12Sb24Si38W20", "electron_barrier_eV": 0.22, "hole_barrier_eV": 0.62, "interface_energy_J_per_m2": 1.9, "k_mesh": [4, 4, 1], "largest_force_eV_per_angstrom": 0.053, "relaxation_settled": true, "thickest_mixed_layer_angstrom": 0.0, "contact_atoms": 58, "contact_atoms_over_3.6_angstrom_from_the_semiconductors": 40, "structure_from_the_learned_potential": {"lattice_angstrom": [[0.0, 6.152, 0.0], [-8.716, 0.0, 0.0], [4.231, 2.699, 40.75]], "species": ["Si", "Si", "Si", "Si", "Si", "Si", "Si", "Si", "W", "W", "W", "W", "Si", "Si", "Si", "Ga", "Sb", "Sb", "Ga", "Sb", "Al", "Al", "Sb", "Ga", "Sb", "Sb", "Ga", "Sb", "Al", "Sb", "Al", "Ga", "Sb", "Ga", "Sb", "Sb", "Al", "Sb", "Al", "Ga", "Sb", "Ga", "Sb", "Sb", "Al", "Sb", "Al", "Ga", "Sb", "Ga", "Sb", "Sb", "Al", "Sb", "Al", "Ga", "Sb", "Ga", "Sb", "Sb", "Al", "Al", "Sb", "Si", "Si", "Si", "W", "W", "W", "W", "Si", "Si", "Si", "Si", "Si", "Si", "Si", "Si", "W", "W", "W", "W", "Si", "Si", "Si", "Si", "Si", "Si", "Si", "Si", "W", "W", "W", "W", "Si", "Si", "Si", "Si", "Si", "Si", "Si", "Si", "W", "W", "W", "W"], "cartesian_positions_angstrom": [[-6.758, 3.592, -16.446], [-6.757, 0.477, -16.44], [-2.426, 5.118, -16.386], [-2.412, 2.039, -16.363], [-8.646, 5.12, -15.457], [-8.65, 2.037, -15.443], [-4.29, 0.578, -15.305], [-4.29, 3.496, -15.305], [-6.27, 2.035, -14.54], [-6.172, 5.102, -14.498], [-1.739, 3.605, -14.458], [-1.744, 0.487, -14.44], [-7.973, 3.582, -13.583], [-3.565, 5.102, -13.548], [-7.964, 0.487, -13.568], [-0.854, 5.127, -12.345], [-2.515, 2.071, -12.303], [-5.362, 1.89, -11.976], [-5.389, 5.418, -11.907], [-8.686, 4.58, -9.879], [-6.39, 3.116, -9.821], [-2.114, 3.027, -9.789], [-4.258, 4.638, -9.619], [-0.011, 6.128, -7.654], [-6.587, 1.554, -7.657], [-2.172, 1.515, -7.62], [-4.391, 0.081, -7.551], [-4.358, 4.62, -5.448], [-6.537, 3.076, -5.448], [0.0, 4.62, -5.448], [-2.179, 3.076, -5.448], [-4.358, 0.0, -3.269], [-6.537, 1.532, -3.269], [0.0, 0.0, -3.269], [-2.179, 1.532, -3.269], [-4.358, 4.62, -1.09], [-6.537, 3.076, -1.09], [0.0, 4.62, -1.09], [-2.179, 3.076, -1.09], [-4.358, 0.0, 1.09], [-6.537, 1.532, 1.09], [0.0, 0.0, 1.09], [-2.179, 1.532, 1.09], [-4.358, 4.62, 3.269], [-6.537, 3.076, 3.269], [0.0, 4.62, 3.269], [-2.179, 3.076, 3.269], [-4.358, 0.0, 5.448], [-6.537, 1.532, 5.448], [0.0, 0.0, 5.448], [-2.179, 1.532, 5.448], [-4.387, 4.576, 7.577], [-2.144, 3.118, 7.612], [-8.679, 4.611, 7.643], [-6.564, 3.019, 7.65], [-4.429, 0.209, 9.529], [-2.131, 1.505, 9.761], [-0.037, 6.005, 9.916], [-6.651, 1.596, 9.919], [-4.407, 4.619, 11.551], [-6.477, 3.044, 12.277], [-1.855, 1.724, 12.362], [-0.051, 4.704, 12.451], [-3.788, 0.241, 13.423], [-3.734, 3.077, 13.501], [-8.165, 1.628, 13.558], [-5.531, 4.752, 14.436], [-1.275, 0.13, 14.449], [-1.298, 3.186, 14.481], [-5.628, 1.678, 14.476], [-7.469, 0.058, 15.33], [-7.491, 3.273, 15.336], [-3.135, 4.754, 15.347], [-3.114, 1.648, 15.458], [-0.657, 4.742, 16.371], [-5.022, 3.21, 16.369], [-0.639, 1.657, 16.376], [-5.024, 0.12, 16.385], [-6.868, 4.739, 17.388], [-2.512, 0.123, 17.4], [-6.879, 1.666, 17.38], [-2.512, 3.202, 17.405], [-4.369, 4.735, 18.368], [-0.009, 0.124, 18.366], [-4.374, 1.665, 18.367], [-0.011, 3.201, 18.367], [-1.914, 4.738, 19.37], [-6.279, 0.128, 19.358], [-1.915, 1.663, 19.368], [-6.28, 3.199, 19.359], [-8.132, 4.74, 20.364], [-3.775, 0.126, 20.357], [-8.132, 1.663, 20.366], [-3.776, 3.201, 20.36], [-5.636, 4.738, 21.353], [-1.264, 0.126, 21.37], [-5.638, 1.661, 21.351], [-1.264, 3.196, 21.369], [-3.185, 4.737, 22.342], [-7.534, 0.12, 22.367], [-3.182, 1.662, 22.338], [-7.535, 3.205, 22.367], [-0.675, 4.738, 23.338], [-5.042, 0.127, 23.314], [-0.658, 1.662, 23.354], [-5.046, 3.199, 23.317]]}, "structure_relaxed_in_r2scan": {"lattice_angstrom": [[0.0, 6.152, 0.0], [-8.716, 0.0, 0.0], [4.159, 2.689, 40.831]], "species": ["Si", "Si", "Si", "Si", "Si", "Si", "Si", "Si", "W", "W", "W", "W", "Si", "Si", "Si", "Ga", "Sb", "Sb", "Ga", "Sb", "Al", "Al", "Sb", "Ga", "Sb", "Sb", "Ga", "Sb", "Al", "Sb", "Al", "Ga", "Sb", "Ga", "Sb", "Sb", "Al", "Sb", "Al", "Ga", "Sb", "Ga", "Sb", "Sb", "Al", "Sb", "Al", "Ga", "Sb", "Ga", "Sb", "Sb", "Al", "Sb", "Al", "Ga", "Sb", "Ga", "Sb", "Sb", "Al", "Al", "Sb", "Si", "Si", "Si", "W", "W", "W", "W", "Si", "Si", "Si", "Si", "Si", "Si", "Si", "Si", "W", "W", "W", "W", "Si", "Si", "Si", "Si", "Si", "Si", "Si", "Si", "W", "W", "W", "W", "Si", "Si", "Si", "Si", "Si", "Si", "Si", "Si", "W", "W", "W", "W"], "cartesian_positions_angstrom": [[-6.747, 3.616, -16.502], [-6.741, 0.522, -16.488], [-2.388, 5.15, -16.416], [-2.397, 2.067, -16.391], [-8.633, 5.153, -15.494], [-8.659, 2.064, -15.485], [-4.272, 0.58, -15.335], [-4.272, 3.568, -15.357], [-6.264, 2.071, -14.543], [-6.157, 5.127, -14.521], [-1.706, 3.631, -14.492], [-1.717, 0.528, -14.448], [-7.96, 3.627, -13.651], [-3.486, 5.117, -13.473], [-7.935, 0.508, -13.635], [-0.856, 5.184, -12.366], [-2.577, 2.142, -12.332], [-5.405, 1.894, -11.944], [-5.285, 5.437, -11.892], [-8.726, 4.572, -9.89], [-6.434, 3.086, -9.774], [-2.148, 3.015, -9.789], [-4.315, 4.6, -9.579], [-0.032, 6.1, -7.657], [-6.61, 1.518, -7.628], [-2.177, 1.502, -7.613], [-4.393, 0.079, -7.545], [-4.358, 4.62, -5.448], [-6.537, 3.076, -5.448], [0.0, 4.62, -5.448], [-2.179, 3.076, -5.448], [-4.358, 0.0, -3.269], [-6.537, 1.532, -3.269], [0.0, 0.0, -3.269], [-2.179, 1.532, -3.269], [-4.358, 4.62, -1.09], [-6.537, 3.076, -1.09], [0.0, 4.62, -1.09], [-2.179, 3.076, -1.09], [-4.358, 0.0, 1.09], [-6.537, 1.532, 1.09], [0.0, 0.0, 1.09], [-2.179, 1.532, 1.09], [-4.358, 4.62, 3.269], [-6.537, 3.076, 3.269], [0.0, 4.62, 3.269], [-2.179, 3.076, 3.269], [-4.358, 0.0, 5.448], [-6.537, 1.532, 5.448], [0.0, 0.0, 5.448], [-2.179, 1.532, 5.448], [-4.359, 4.581, 7.586], [-2.117, 3.103, 7.626], [-8.657, 4.602, 7.622], [-6.541, 3.014, 7.654], [-4.384, 0.224, 9.541], [-2.057, 1.467, 9.761], [0.02, 5.929, 9.933], [-6.625, 1.583, 9.918], [-4.358, 4.63, 11.556], [-6.422, 3.028, 12.248], [-1.84, 1.759, 12.356], [0.052, 4.715, 12.507], [-3.781, 0.284, 13.415], [-3.733, 3.062, 13.491], [-8.173, 1.668, 13.519], [-5.524, 4.786, 14.374], [-1.262, 0.161, 14.431], [-1.312, 3.22, 14.467], [-5.621, 1.692, 14.468], [-7.469, 0.103, 15.32], [-7.493, 3.264, 15.352], [-3.13, 4.782, 15.333], [-3.108, 1.673, 15.453], [-0.651, 4.771, 16.365], [-5.022, 3.25, 16.365], [-0.648, 1.684, 16.378], [-5.023, 0.132, 16.394], [-6.884, 4.759, 17.39], [-2.523, 0.137, 17.393], [-6.884, 1.687, 17.365], [-2.518, 3.231, 17.402], [-4.378, 4.758, 18.38], [-0.022, 0.146, 18.383], [-4.382, 1.688, 18.376], [-0.026, 3.223, 18.384], [-1.932, 4.759, 19.393], [-6.297, 0.15, 19.376], [-1.935, 1.686, 19.38], [-6.297, 3.217, 19.372], [-8.155, 4.761, 20.383], [-3.798, 0.149, 20.374], [-8.159, 1.684, 20.387], [-3.801, 3.219, 20.377], [-5.666, 4.759, 21.373], [-1.296, 0.146, 21.397], [-5.67, 1.682, 21.376], [-1.296, 3.217, 21.395], [-3.226, 4.755, 22.365], [-7.568, 0.142, 22.391], [-3.228, 1.683, 22.364], [-7.567, 3.226, 22.388], [-0.717, 4.756, 23.388], [-5.084, 0.139, 23.353], [-0.715, 1.684, 23.418], [-5.089, 3.224, 23.359]]}}], "notes_on_the_results": {"notes": ["at electron barriers under 0.15 eV the Fermi level is inside r²SCAN's own conduction band, whose electrons may hold the barrier up", "the search could add or remove atoms at the chemical potentials given, as if from a reservoir, and the interface energy includes what that gained; had the two crystals been their only source, with pure elements left over or the alloy's proportions shifted, the same cells would give 1.89 J/m², or less if those elements reacted in turn"]}, "run_times": ["structure search with the learned potential PET-MAD, 7 runs (106 to 224 atoms): 513 to 1,517 s each on 16 vCPUs (AMD EPYC, Intel Xeon).", "r²SCAN relaxation in our DFT code, 3 runs (106 to 168 atoms): 119 to 407 s each on 16 vCPUs (AMD EPYC).", "r²SCAN single point in our DFT code (168 atoms): 1,201 s on 16 vCPUs (Intel Xeon).", "r²SCAN relaxation in our DFT code (224 atoms): 171 s on 60 vCPUs (Intel Xeon).", "r²SCAN single point in our DFT code (224 atoms): 142 s on 60 vCPUs (AMD EPYC).", "r²SCAN single point in our DFT code, 2 runs (106 to 148 atoms): 149 to 196 s each on 16 vCPUs (AMD EPYC, Intel Xeon)."]}